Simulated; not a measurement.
{"formula": "TiNBr", "space_group": "Pmmn", "property": "point defect", "of": {"defect": "Br vacancy"}, "method": {"name": "HSE06 supercell at one k-point, with the atoms held where r²SCAN+rVV10 left them after a search in PBEsol, and corrected for its size", "program": "VASP 6.6.1, with our DFT code for the band gap and the permittivities, and pydefect 0.10.1 for the correction", "known_error": "Seven anion vacancies' levels were 0.5 eV from measured ones on average."}, "notes": ["Charges from +1 to −1 were calculated, in a supercell of 48 atoms whose images lie 10.3 Å apart. There, at one mean-value k-point, away from Γ, VASP relaxed five defect structures with PBEsol, and then, with r²SCAN+rVV10, the best at each charge that the defect held. A relaxation stops, often at its first step in the second functional, once it is predicted to gain under 4 meV more in the first or 8 meV in the second, and that gain is counted. One that runs out of steps may have up to 50 meV left. The size correction (after Kumagai and Oba) uses a static permittivity of 5 to 78 by axis.", "A shallow level's depth isn't the hybrid's own, since the model takes its mass and permittivity from the study in r²SCAN."], "caution": "Some of these results are doubtful; see the notes after them.", "values": {"host_band_gap_eV": 1.6, "stable_charges": [1, 0], "further_charges_may_be_stable": true, "transition_levels": [{"charges": "+1/0", "above_valence_band_eV": 1.59, "below_conduction_band_eV": 0.01, "kind": "shallow donor"}]}, "structure": {"origin_choice": 2, "cell": {"a": 3.354, "b": 3.913, "c": 8.333}, "sites": [["Ti", "2a", 0.25, 0.25, 0.0903], ["N", "2b", 0.25, 0.75, 0.041], ["Br", "2b", 0.25, 0.75, 0.6718]], "relaxed_in": "r²SCAN+rVV10", "starting_structure": "a measured one from the Crystallography Open Database"}, "ground_state": {"method": "r²SCAN+rVV10", "program": "our DFT code", "energy_above_hull_meV_per_atom": 0, "magnetic_order": "none"}, "notes_on_the_results": {"notes": ["VASP then ran HSE06 on two of the defect's structures and on the perfect cell, with the atoms held. Those are the states that were stable in r²SCAN or might become so, and the hybrid hasn't tested any other charge. The valence-band top is the perfect cell's highest level, moved by r²SCAN's step from its k-point to the true top, and the gap of 1.6 eV is HSE06's by our DFT code.", "As the Fermi level rises through the gap, the defect's charge goes from +1 to 0. (+1/0) is shallow: no deeper state of its electron was found, and a hydrogen-like model with a calculated band mass of 0.4 free-electron masses binds it by roughly 0.01 eV. No negative state was found to be stable in the gap.", "Counting from the valence-band top, the study from r²SCAN+rVV10's energies, in the same gap, has (+1/0) shallow, about 0.01 eV from the conduction-band bottom by a hydrogen-like model.", "At a charge of +1, its 2 nearest Ti (at first 2.60 Å away) move about 0.15 Å outwards, and its nearest N (at first 3.08 Å away) moves about 0.2 Å inwards.", "In HSE06 some of the charge is in a band at a charge of 0, so that state is left out.", "These further numbers aren't settled. A state at a charge of 0 isn't counted, since some of the charge is in a band. If it is counted, then by HSE06's own states, at +1 and 0, (+1/0) lies 0.16 eV inside the conduction band. The energy of so spread an electron depends on the cell. At its one k-point, the perfect crystal's lowest empty level lies 0.44 eV above the conduction-band bottom, and the electron gains up to 0.15 eV by exchange with itself.", "The study in r²SCAN has these doubts, which the hybrid hasn't tested. With the Fermi level at the valence-band top, N on Br's site and a distant vacancy of N together cost 4.0 eV less, so there this vacancy may turn into such a pair.", "The remaining notes are on the crystal's structure and ground state.", "At its size, the gap in r²SCAN+rVV10 is typically 20 to 40% too narrow, by our tests, and can be under half the real one."]}, "run_times": {"this_property": ["Our DFT code, r²SCAN single point, 2 runs (6 atoms): 5 s (336 k-points) and 7 s (80 k-points) on 4 vCPUs.", "Our DFT code, r²SCAN single point with band energies, 2 runs (6 atoms, 210 k-points): 4 s (bands at 12 k-points) and 13 s (bands at 219 k-points) on 4 vCPUs.", "Our DFT code, HSE06 single point (6 atoms, 128 k-points): 12 s on 16 vCPUs (Intel Xeon).", "Our DFT code, r²SCAN single point with band energies (6 atoms, 216 k-points, bands at 4 k-points): 7 s on 4 vCPUs (Intel Xeon).", "Our DFT code, r²SCAN DFPT Γ-point phonons, permittivity and Born charges with their ground state (6 atoms, 210 k-points, 1,666-point k-mesh for the density and further k-points of its own for the field's response): 2.3 min on 16 vCPUs (Intel Xeon).", "pydefect, finite-size charge corrections, 5 runs: 2 s each on 4 vCPUs (AMD EPYC), summing to 10 s.", "Its runs, timed or not, include those on the perfect crystal, and the semilocal search for the defect's structures."]}}